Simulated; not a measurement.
{"material": "amorphous SiO₂/largely crystalline HfO₂ with an oxide layer of 75% Sn and 25% W", "family": "dipole layers between amorphous silica and largely crystalline hafnia", "design": {"dopant": "Sn", "codopant": "W", "share": 25}, "added_cations_1e14_per_cm2": {"Sn": 5.44, "W": 1.81}, "method": "Learned potentials made this structure. NEP89 quenched the two films, and PET-MAD relaxed them, and then, with every mass set to 25 u, melted the middle of the stack at 5000 K, held it at 3200 K for 4.5 ps, cooled it to 1400 K in 9 ps and then to 100 K, and relaxed it. r²SCAN at 500 eV (PAW, Γ point, dipole correction) then relaxed it for up to 12 steps, towards 0.12 eV/Å. Atoms tagged 0 stayed where the potentials put them, and those tagged 2 moved as one body. The undoped stacks' and crystalline oxides' values were calculated beforehand in the DFT code, with the same PAW files. A threshold shift is the vacuum step of a blank, which is the same stack with a layer of HfO₂, less this stack's.", "check_against_measurements": "This method missed its check: for six elements, differences between mean shifts were 0.32 V off, where 0.25 was allowed and predicting no change gives 0.44. That supports a large change's direction, and not its size. The other quantities are unchecked. No measured shift was compared for Sn. No measured shift was compared for W.", "limits": "There is no silicon channel, gate metal or fixed charge, and the layer was put at the interface by hand. The potentials have no explicit long-range electrostatics. PET-MAD's energies favour large dipoles more than r²SCAN's do, so it probably exaggerates differences between layers. The slab's free faces can set its gap. The melt's height is fixed by an assumed volume for each oxide, which the added thickness mostly repeats.", "note": "This is one small glass. Its step scatters from glass to glass by 0.6 to 1.2 V, depending on the layer, so only the mean of many is a prediction. A state's shares are as the DFT code divides it among the atoms, and another division would give other shares.", "zero_of_the_shifts": "The blank only adds HfO₂ to HfO₂, which should shift nothing, yet its vacuum step lies 0.26 ± 0.05 V from that of the stack with no layer, for an unknown cause. So the zero of these shifts is unsure by about that much, and those from the blank were mostly more negative than the measured ones. This layer's mean shift is negative from the blank and positive from the stack with no layer, so the calculation doesn't show which way it moves a threshold.", "threshold_shift_of_all_cells_V": {"mean": -0.111, "standard_error": 0.076, "cells": 116, "mean_from_the_stack_with_no_layer": 0.153}, "r2SCAN": {"vacuum_step_hafnia_less_silica_eV": -1.929, "slab_gap_eV": 2.915, "highest_filled_state_shares": {"O": 0.94, "Si": 0.02, "Hf": 0.04, "Sn": 0.01, "W": 0.0}, "lowest_empty_state_shares": {"O": 0.5, "Si": 0.02, "Hf": 0.04, "Sn": 0.25, "W": 0.2}, "threshold_shift_V": 0.252, "largest_force_left_eV_per_angstrom": 0.114, "dopants": {"Sn": {"effective_coordination_number": 4.85, "oxygen_bond_angstrom": 2.001, "share_of_its_oxygens_on_Si": 0.32, "share_of_its_oxygens_on_Hf": 0.48}, "W": {"effective_coordination_number": 4.32, "oxygen_bond_angstrom": 1.821, "share_of_its_oxygens_on_Si": 0.0, "share_of_its_oxygens_on_Hf": 0.56}}, "Si_O_Si_bridges": 44, "oxygens_on_one_Si": 8, "O_O_bonds": 0}, "structure_from_the_learned_potentials": {"cell_angstrom": [10.5, 10.5, 30.0], "elements": "O O O O Si O O Si Si Si O O Si O O O O Si Si O O O O O Si Si O Si O O O O O Si Si Si O Si Si Si Si O O O O O O Si O O O O O O O O O O Si Si Si O O Si O O Si O O O Si O O O Hf O O Hf O O O Hf O O Hf O Hf Hf O O O O Hf Hf Hf O O O Hf Hf O O O O O O O Hf Hf Hf Hf O O Hf Hf O O O O Hf O O Hf Hf O Hf O Hf O O O Hf O O O O O O Hf O O O O O O O O Sn O Sn O O O O O O W O O O Sn O O Sn W O Sn Sn O O", "tags": "01001011111001110110111010011010100000000111001001101010000100000110111021211212122221222112111221122222221111111222111112112112121212122222121111111111111111111111111111", "positions_angstrom": [[6.782, 2.084, 7.623], [7.493, 8.221, 13.238], [2.41, 1.189, 8.42], [6.141, 0.869, 5.384], [1.04, 7.326, 11.224], [6.708, 7.78, 6.652], [5.223, 7.676, 11.944], [10.473, 0.708, 11.706], [10.172, 5.121, 9.913], [6.597, 8.517, 11.929], [1.749, 3.655, 11.903], [4.824, 8.987, 5.504], [7.979, 6.825, 7.07], [5.48, 1.974, 12.249], [4.626, 6.286, 9.875], [10.296, 8.126, 10.465], [10.348, 5.186, 8.305], [2.528, 0.366, 9.853], [8.815, 7.529, 9.977], [9.706, 1.882, 8.026], [1.417, 0.751, 10.967], [0.547, 6.412, 15.584], [8.853, 5.958, 10.358], [5.014, 4.557, 7.82], [5.391, 0.794, 11.21], [10.426, 5.354, 6.69], [1.465, 5.712, 6.238], [0.183, 3.553, 12.23], [2.243, 9.365, 9.339], [2.702, 5.34, 8.516], [0.97, 5.857, 10.567], [10.083, 3.88, 6.133], [10.006, 3.746, 10.737], [9.359, 0.531, 8.86], [7.016, 2.098, 6.01], [4.957, 0.007, 6.112], [5.346, 5.989, 5.562], [6.513, 0.741, 8.48], [1.21, 9.049, 8.144], [5.143, 7.518, 6.172], [9.977, 2.309, 6.479], [7.57, 8.244, 10.674], [5.345, 4.735, 17.626], [8.119, 0.775, 14.212], [9.336, 6.486, 6.194], [7.905, 10.429, 8.499], [3.913, 0.419, 10.65], [2.366, 6.455, 7.389], [0.948, 1.643, 6.144], [6.15, 10.038, 11.849], [6.178, 1.295, 9.913], [7.331, 5.355, 7.259], [10.335, 10.01, 12.812], [8.602, 1.874, 5.67], [3.914, 3.841, 10.39], [1.222, 7.476, 7.934], [6.362, 3.542, 5.61], [3.753, 7.246, 7.035], [2.174, 0.802, 6.824], [4.006, 6.886, 11.263], [5.979, 4.816, 6.54], [10.334, 9.829, 8.419], [5.356, 10.391, 7.709], [4.13, 4.898, 9.137], [1.809, 9.721, 6.796], [2.62, 7.771, 11.181], [3.291, 4.09, 11.942], [3.577, 0.885, 6.004], [9.409, 0.706, 10.473], [3.524, 5.672, 12.209], [7.379, 7.543, 14.723], [8.545, 7.534, 8.39], [7.615, 5.523, 22.79], [6.624, 2.903, 14.688], [2.364, 6.642, 23.087], [0.61, 9.295, 18.3], [8.991, 3.629, 19.548], [9.366, 1.391, 23.088], [0.637, 9.027, 15.508], [7.613, 8.05, 22.598], [6.18, 9.3, 20.062], [4.114, 4.059, 24.187], [4.105, 2.802, 22.604], [5.864, 8.015, 24.55], [2.363, 1.394, 23.088], [9.303, 0.482, 16.484], [5.866, 6.641, 23.082], [4.113, 9.308, 24.185], [2.366, 5.208, 24.617], [0.838, 4.505, 19.766], [9.409, 9.388, 20.492], [0.611, 8.049, 22.601], [7.772, 8.089, 20.323], [0.488, 2.637, 20.411], [2.386, 5.756, 19.257], [5.867, 5.207, 24.61], [0.612, 2.8, 22.606], [8.634, 8.564, 18.256], [7.572, 2.563, 20.511], [5.865, 1.391, 23.087], [9.365, 2.764, 24.558], [2.361, 8.016, 24.556], [5.864, 10.455, 24.613], [2.365, 10.457, 24.614], [4.113, 0.276, 22.794], [7.613, 2.799, 22.602], [5.26, 2.382, 18.623], [5.684, 5.596, 19.468], [0.598, 8.243, 20.428], [4.141, 2.423, 20.399], [5.906, 0.376, 18.627], [2.301, 9.283, 20.255], [8.689, 8.309, 15.458], [0.614, 9.304, 24.185], [7.615, 9.304, 24.183], [9.365, 10.454, 24.615], [2.192, 6.809, 20.978], [2.286, 1.77, 20.97], [5.81, 7.009, 20.999], [10.128, 7.82, 17.06], [9.483, 6.755, 20.863], [7.615, 0.274, 22.796], [2.286, 0.175, 18.606], [4.276, 8.543, 20.473], [9.363, 8.012, 24.553], [9.407, 0.009, 18.515], [3.036, 10.032, 16.982], [7.616, 4.057, 24.183], [5.857, 1.482, 21.008], [9.363, 5.206, 24.612], [3.777, 4.396, 19.844], [0.615, 4.056, 24.189], [0.458, 1.272, 18.923], [5.863, 2.767, 24.555], [9.298, 5.868, 17.191], [0.615, 0.273, 22.795], [0.616, 5.521, 22.796], [2.363, 2.766, 24.56], [9.366, 6.64, 23.083], [4.106, 8.051, 22.6], [9.37, 1.677, 21.081], [4.113, 5.525, 22.795], [6.259, 4.075, 20.524], [4.061, 7.066, 19.096], [6.77, 1.354, 16.823], [4.111, 0.172, 19.619], [5.969, 7.85, 15.349], [4.526, 9.215, 15.8], [7.78, 0.989, 19.158], [4.836, 2.073, 14.09], [10.301, 2.031, 12.629], [0.602, 6.879, 18.765], [9.047, 3.29, 15.951], [0.631, 7.297, 12.793], [7.822, 5.981, 14.685], [4.72, 0.188, 14.507], [7.845, 1.955, 15.584], [4.105, 2.727, 15.946], [7.55, 6.329, 19.227], [2.676, 4.772, 17.415], [9.572, 9.971, 14.648], [3.436, 7.868, 14.792], [5.64, 9.462, 17.399], [9.503, 5.121, 15.198], [3.984, 3.502, 17.51], [3.746, 3.486, 13.361], [1.604, 7.634, 14.412], [9.47, 5.481, 19.176], [10.202, 4.498, 13.447], [2.857, 2.276, 18.488]]}, "structure_after_r2SCAN": {"cell_angstrom": [10.5, 10.5, 30.0], "elements": "O O O O Si O O Si Si Si O O Si O O O O Si Si O O O O O Si Si O Si O O O O O Si Si Si O Si Si Si Si O O O O O O Si O O O O O O O O O O Si Si Si O O Si O O Si O O O Si O O O Hf O O Hf O O O Hf O O Hf O Hf Hf O O O O Hf Hf Hf O O O Hf Hf O O O O O O O Hf Hf Hf Hf O O Hf Hf O O O O Hf O O Hf Hf O Hf O Hf O O O Hf O O O O O O Hf O O O O O O O O Sn O Sn O O O O O O W O O O Sn O O Sn W O Sn Sn O O", "tags": "01001011111001110110111010011010100000000111001001101010000100000110111021211212122221222112111221122222221111111222111112112112121212122222121111111111111111111111111111", "positions_angstrom": [[6.782, 2.084, 7.623], [7.497, 8.198, 13.186], [2.41, 1.189, 8.42], [6.141, 0.869, 5.384], [0.992, 7.305, 11.218], [6.708, 7.78, 6.652], [5.188, 7.63, 11.983], [10.473, 0.705, 11.681], [10.132, 5.101, 9.9], [6.557, 8.48, 11.902], [1.724, 3.618, 11.802], [4.824, 8.987, 5.504], [7.979, 6.825, 7.07], [5.58, 1.969, 12.219], [4.605, 6.277, 9.896], [10.252, 8.109, 10.467], [10.348, 5.186, 8.305], [2.528, 0.368, 9.845], [8.778, 7.506, 9.974], [9.706, 1.882, 8.026], [1.408, 0.759, 10.94], [0.63, 6.377, 15.512], [8.815, 5.936, 10.351], [5.014, 4.557, 7.82], [5.396, 0.784, 11.193], [10.426, 5.354, 6.69], [1.465, 5.712, 6.238], [0.169, 3.529, 12.167], [2.248, 9.358, 9.345], [2.702, 5.34, 8.516], [0.922, 5.835, 10.575], [10.083, 3.88, 6.133], [9.963, 3.71, 10.694], [9.359, 0.531, 8.86], [7.016, 2.098, 6.01], [4.957, 0.007, 6.112], [5.346, 5.989, 5.562], [6.513, 0.741, 8.48], [1.21, 9.049, 8.144], [5.143, 7.518, 6.172], [9.977, 2.309, 6.479], [7.5, 8.198, 10.632], [5.46, 4.723, 17.497], [8.144, 0.713, 14.134], [9.336, 6.486, 6.194], [7.905, 10.429, 8.499], [3.898, 0.452, 10.668], [2.366, 6.455, 7.389], [0.948, 1.643, 6.144], [6.104, 9.996, 11.817], [6.177, 1.295, 9.906], [7.331, 5.355, 7.259], [10.372, 9.994, 12.772], [8.602, 1.874, 5.67], [3.919, 3.818, 10.364], [1.222, 7.476, 7.934], [6.362, 3.542, 5.61], [3.753, 7.246, 7.035], [2.174, 0.802, 6.824], [3.972, 6.854, 11.284], [5.979, 4.816, 6.54], [10.334, 9.829, 8.419], [5.356, 10.391, 7.709], [4.13, 4.898, 9.137], [1.809, 9.721, 6.796], [2.582, 7.734, 11.199], [3.261, 4.044, 11.892], [3.577, 0.885, 6.004], [9.391, 0.704, 10.474], [3.489, 5.623, 12.217], [7.422, 7.5, 14.659], [8.545, 7.534, 8.39], [7.714, 5.523, 22.652], [6.683, 2.908, 14.575], [2.462, 6.642, 22.949], [0.696, 9.283, 18.207], [9.117, 3.631, 19.448], [9.464, 1.391, 22.95], [0.693, 8.991, 15.426], [7.712, 8.049, 22.46], [6.28, 9.304, 19.938], [4.212, 4.059, 24.049], [4.204, 2.802, 22.466], [5.962, 8.015, 24.412], [2.462, 1.394, 22.95], [9.394, 0.456, 16.387], [5.964, 6.641, 22.944], [4.212, 9.308, 24.047], [2.465, 5.208, 24.478], [0.952, 4.505, 19.65], [9.513, 9.382, 20.382], [0.709, 8.049, 22.462], [7.872, 8.099, 20.172], [0.583, 2.635, 20.281], [2.494, 5.766, 19.113], [5.966, 5.207, 24.472], [0.71, 2.8, 22.468], [8.711, 8.566, 18.165], [7.665, 2.564, 20.381], [5.963, 1.391, 22.948], [9.463, 2.764, 24.42], [2.46, 8.015, 24.418], [5.962, 10.455, 24.475], [2.464, 10.457, 24.476], [4.212, 0.276, 22.656], [7.712, 2.799, 22.464], [5.358, 2.391, 18.512], [5.792, 5.594, 19.334], [0.706, 8.247, 20.305], [4.23, 2.414, 20.269], [6.0, 0.39, 18.51], [2.406, 9.281, 20.139], [8.733, 8.277, 15.38], [0.712, 9.304, 24.047], [7.713, 9.304, 24.045], [9.463, 10.454, 24.477], [2.304, 6.806, 20.843], [2.374, 1.756, 20.835], [5.895, 7.009, 20.858], [10.197, 7.815, 16.963], [9.589, 6.748, 20.739], [7.713, 0.274, 22.658], [2.377, 0.17, 18.49], [4.376, 8.536, 20.337], [9.462, 8.012, 24.415], [9.509, 0.027, 18.419], [3.11, 9.987, 16.88], [7.714, 4.057, 24.045], [5.956, 1.478, 20.871], [9.462, 5.206, 24.474], [3.876, 4.388, 19.681], [0.713, 4.056, 24.051], [0.561, 1.282, 18.788], [5.962, 2.767, 24.416], [9.387, 5.856, 17.106], [0.713, 0.273, 22.657], [0.715, 5.521, 22.658], [2.461, 2.766, 24.422], [9.465, 6.64, 22.945], [4.204, 8.051, 22.462], [9.47, 1.664, 20.939], [4.212, 5.525, 22.657], [6.359, 4.082, 20.394], [4.16, 7.068, 18.948], [6.866, 1.367, 16.72], [4.204, 0.171, 19.486], [6.019, 7.786, 15.314], [4.606, 9.189, 15.705], [7.879, 1.001, 19.033], [4.886, 2.058, 14.024], [10.302, 2.018, 12.618], [0.703, 6.87, 18.643], [9.146, 3.257, 15.823], [0.582, 7.301, 12.789], [7.882, 5.948, 14.619], [4.744, 0.174, 14.427], [7.907, 1.956, 15.453], [4.187, 2.723, 15.853], [7.664, 6.31, 19.117], [2.771, 4.791, 17.281], [9.616, 9.934, 14.588], [3.49, 7.839, 14.732], [5.733, 9.483, 17.281], [9.573, 5.113, 15.123], [4.075, 3.52, 17.409], [3.677, 3.361, 13.284], [1.672, 7.596, 14.333], [9.588, 5.479, 19.074], [10.228, 4.507, 13.369], [2.957, 2.274, 18.366]]}, "run_times": ["melt and quench of 2 cells with the learned potential PET-MAD, 64 runs (170 atoms): 2,104 to 5,144 s each on 4 vCPUs (AMD EPYC, Intel Xeon).", "r²SCAN relaxation, 128 runs (170 atoms): 124 to 938 s each on 16 vCPUs (AMD EPYC, Intel Xeon).", "HSE06 single point, 3 runs (170 atoms): 432 to 1,078 s each on 16 vCPUs (AMD EPYC, Intel Xeon)."]}